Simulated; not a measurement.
{"formula": "Mn3Pd12Zn", "space_group": "P4/mmm", "property": "orbital make-up of the electronic states", "method": {"name": "r²SCAN, with Löwdin's projections of the states", "program": "our DFT code", "known_error": "In our tests on 61 crystals, our DFT code and VASP agreed within 0.05 eV on a centre and 1 point on a share nine times in ten, but another choice of orbitals often changes a share by 10 to 60% of itself, and typically moves a centre by 0.1 eV, or by 0.3 for an early metal's d and 0.7 for a metal's p."}, "notes": ["Our DFT code projects the states on free atoms' orbitals, made orthogonal by Löwdin's method, and our own script averages over energy, so counts and shares are approximate.", "A shell's centre is the mean energy of the middle 80% of its filled states, over all its element's atoms, and its marks are the means around their 10% and 90% points. Its count includes its share of the bonds, so a formally empty shell has one too.", "In our tests against measurement (in arXiv:1505.05245 and arXiv:2007.11150), r²SCAN put the d states of Zn and Cd 1.6 to 3.2 eV too high.", "Energies are from the Fermi level, and states are counted down to −12 eV, or −17 for Zn 3d. A shell may have gaps between its marks, so its centre is a mean and needn't be a level. Weight in a distant band can pull a mark far out, and the centre too.", "Densities of states are of both spins, and are converged to about 5%, except beside narrow peaks and in dips. Those at the Fermi level are averaged over about 0.1 eV, so beside a steep edge they take in its tail.", "The rest of the states lies in shells that aren't named, such as most elements' outer s, or in no orbital, as between the atoms. Most metals' empty p shells aren't projected on, so their neighbours' counts and shares take in part of that weight.", "The remaining notes are on the crystal's structure and ground state.", "r²SCAN can give a metal moments that are too large, or that the real one lacks, and can choose the wrong order."], "caution": "The crystal's structure or ground state is in some doubt; see the notes after the results.", "values": {"filled_shells": {"Mn 3d": {"electrons_per_atom": 5.4, "centre_eV": -2.93, "lower_mark_eV": -4.7, "upper_mark_eV": -1.1}, "Pd 4d": {"electrons_per_atom": 9.4, "centre_eV": -2.68, "lower_mark_eV": -4.6, "upper_mark_eV": -0.8}, "Zn 3d": {"electrons_per_atom": 10.0, "centre_eV": -7.02, "lower_mark_eV": -7.1, "upper_mark_eV": -6.4}}, "states_at_the_fermi_level_per_eV_per_atom": 0.86, "mean_states_per_eV_per_atom_in_ranges_from_the_fermi_level": {"−1.5 to 0 eV": 1.42, "−0.3 to 0 eV": 0.95, "0 to 0.3 eV": 0.67, "0 to 1.5 eV": 0.31}, "shares_at_the_fermi_level_percent": {"Pd 4d": 79, "Mn 3d": 5, "the rest": 17}, "states_at_the_fermi_level_per_eV_per_atom_of_its_element": {"Mn 3d": 0.21, "Pd 4d": 0.9, "Zn 3d": 0.012}}, "structure": {"cell": {"a": 3.898, "c": 15.544}, "sites": [["Mn", "1a", 0, 0, 0], ["Mn", "2g", 0, 0, 0.2515], ["Pd", "1c", 0.5, 0.5, 0], ["Pd", "1d", 0.5, 0.5, 0.5], ["Pd", "2h", 0.5, 0.5, 0.2509], ["Pd", "4i", 0, 0.5, 0.1257], ["Pd", "4i", 0, 0.5, 0.3765], ["Zn", "1b", 0, 0, 0.5]], "relaxed_in": "r²SCAN", "starting_structure": "a calculated one from the Alexandria database"}, "ground_state": {"method": "r²SCAN", "program": "our DFT code", "energy_above_hull_meV_per_atom": 15, "magnetic_order": "antiferromagnetic", "kind_of_order_is_decided_in_this_method": false}, "notes_on_the_results": {"notes": ["Within 1.5 eV of the Fermi level the density of states, per eV and atom and averaged over about 0.1 eV, is highest (2.14) at −1.45 eV. Within 1.5 eV of the Fermi level it is lowest (0.16) at the upper end of that range.", "The remaining notes are on the crystal's structure and ground state.", "The magnetic order is undecided, since the lowest states are too close to rank with confidence."]}, "run_times": {"this_property": ["Our DFT code, r²SCAN single point with density of states (32 atoms, 243 k-points, 867-point k-mesh for the density of states, spin-polarised): 4.9 min on 16 vCPUs (Intel Xeon)."]}}